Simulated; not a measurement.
{"formula": "Ni2Zn", "space_group": "P2/m", "property": "Bader charges", "method": {"name": "r²SCAN, with Bader's analysis of the density", "program": "our DFT code", "known_error": "In our tests on over 100 crystals, our DFT code's and VASP's mean charges of an element differed by 0.01 e in the median, and by about 0.3 e at most, in perchlorates, where our DFT code's match a calculation with all the electrons."}, "notes": ["Sites are numbered by element in the order of the structure's list, and are given only where an element's atoms differ by 0.05 e or more.", "A Bader charge is not an oxidation state: in a salt it's usually smaller, and in an alloy it also counts how the atoms share the space.", "Our own script averages the atoms' charges, and gives any maximum of the density on a bond between two like atoms of a non-metal or metalloid to those atoms.", "Electrons between the atoms, as in an electride, count as an atom's unless the density has a maximum there.", "The remaining notes are on the crystal's structure and ground state.", "r²SCAN can give a metal moments that are too large, or that the real one lacks, and can choose the wrong order."], "caution": "The crystal's structure or ground state is in some doubt; see the notes after the results.", "structure": {"cell": {"a": 4.237, "b": 2.577, "c": 6.173, "beta": 94.77}, "sites": [["Ni", "1a", 0, 0, 0], ["Ni", "1e", 0.5, 0.5, 0], ["Ni", "2m", 0.3177, 0, 0.6712], ["Zn", "2n", 0.1845, 0.5, 0.3305]], "relaxed_in": "r²SCAN", "starting_structure": "a calculated one from the Alexandria database"}, "values": {"mean_charges_e": {"Ni": -0.13, "Zn": 0.26}, "charges_of_unlike_sites_e": {"Ni1": -0.11, "Ni2": -0.04, "Ni3": -0.18}, "mean_basin_volumes_Å3": {"Ni": 11.4, "Zn": 10.8}}, "ground_state": {"method": "r²SCAN", "program": "our DFT code", "energy_above_hull_meV_per_atom": 31, "magnetic_order": "ferromagnetic", "kind_of_order_is_decided_in_this_method": false}, "notes_on_the_results": {"notes": ["The remaining notes are on the crystal's structure and ground state.", "The magnetic order is undecided, since the lowest states are too close to rank with confidence."]}, "run_times": {"this_property": ["Our DFT code, r²SCAN single point with Bader charges (6 atoms, 1,296 k-points, spin-polarised): 23 s on 16 vCPUs (AMD EPYC)."]}}